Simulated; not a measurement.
{"formula": "C7H8AuBrN2", "space_group": "P-1", "property": "Mössbauer parameters", "of": {"nucleus": "197Au"}, "method": {"name": "r²SCAN+rVV10", "program": "dft", "known_error": "Those of linear gold(I) were 11 to 38% too small, and those of square-planar gold(III) up to 1.9 mm/s off, most of all where the measured one is near zero."}, "notes": ["Spin–orbit coupling is left out, which can move the gradients at and beside Au. In our tests it moved some heavy elements' by next to nothing, and Bi's in Bi₂Se₃ by over half.", "The line was fitted to shifts from −1.47 to +2.45 mm/s, so one outside that range may be further off.", "The remaining notes are on the crystal's structure and ground state.", "In a crystal of molecules, the gap in r²SCAN+rVV10 was typically 35 to 45% narrower than by G₀W₀ in our tests.", "With spin–orbit coupling a gap in r²SCAN+rVV10 is usually too narrow, so it needn't be nearer the real one than the gap without."], "structure": {"cell": {"a": 7.273, "b": 7.769, "c": 8.986, "alpha": 100.23, "beta": 104.01, "gamma": 115.12}, "sites": [["N", "2i", 0.0138, 0.125, 0.3716], ["N", "2i", 0.1824, 0.0268, 0.2426], ["H", "2i", 0.0888, 0.6672, 0.5742], ["H", "2i", 0.093, 0.1962, 0.9679], ["H", "2i", 0.1603, 0.8549, 0.4781], ["H", "2i", 0.1139, 0.3419, 0.5899], ["H", "2i", 0.282, 0.8769, 0.0947], ["H", "2i", 0.3108, 0.0682, 0.8029], ["H", "2i", 0.307, 0.5466, 0.9112], ["H", "2i", 0.457, 0.9932, 0.2984], ["Au", "2i", 0.4937, 0.325, 0.5657], ["C", "2i", 0.0335, 0.7566, 0.5153], ["C", "2i", 0.0346, 0.0836, 0.853], ["C", "2i", 0.1405, 0.0207, 0.7713], ["C", "2i", 0.2142, 0.1558, 0.3817], ["C", "2i", 0.3569, 0.0134, 0.1978], ["C", "2i", 0.4032, 0.6698, 0.877], ["C", "2i", 0.4883, 0.1878, 0.1579], ["Br", "2i", 0.1673, 0.5107, 0.2036]], "relaxed_in": "r²SCAN+rVV10", "starting_structure": "a measured one from the Crystallography Open Database"}, "values": {"sites": {"Au": {"isomer_shift_mm_per_s": null, "quadrupole_splitting_mm_per_s": -6.52, "Vzz_1e21_V_per_m2": -61.3, "asymmetry": 0.13, "Vzz_axis": "towards a neighbouring C"}}}, "ground_state": {"method": "r²SCAN+rVV10", "program": "dft", "energy_above_hull_meV_per_atom": 343, "magnetic_order": "none"}, "notes_on_the_results": {"notes": ["The parameters are for atoms at rest. Velocities are for the γ ray of 77.3 keV. The splitting has the sign of eQVzz, for the ground level's tabulated quadrupole moment Q of +547 mb (Stone, IAEA, INDC(NDS)-0833, 2021).", "At Au the isomer shift comes out as +3.72 mm/s.", "By Löwdin's projections in the DFT code, Au's d orbitals hold 9.61 electrons, and dxy + dx²−y² − (dxz + dyz)/2 − dz² is +0.32, with z along the axis of Vzz. These counts move charge from anions to cations, so they compare only between sites with like neighbours, and to about 0.03 electron. A positive imbalance makes Vzz more positive, but uneven p orbitals, which aren't counted, often outweigh it.", "The isomer shift is against a source in Pt, from the density at the nucleus by a straight line that is fitted to the measured shifts of 12 sites. It misses those by nearly a fifth of their range, so the shift isn't given as a value."]}, "run_times": {"this_property": ["r²SCAN+rVV10 single point with electric field gradients (38 atoms, 100 k-points): 74 s on 4 vCPUs (Intel Xeon).", "r²SCAN+rVV10 single point (38 atoms, 100 k-points): 29 s on 16 vCPUs (AMD EPYC).", "Together these used 13 vCPU-minutes."]}}